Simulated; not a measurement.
{"formula": "Y3Bi2Se", "space_group": "Immm", "property": "relaxed structure and formation energy", "method": {"name": "r²SCAN+rVV10", "program": "our DFT code"}, "notes": ["A learned potential took the relaxation's first steps, and DFT finished it. No distortion of lower symmetry was looked for, except any that an order of spins or orbitals brings, so the crystal may be unstable against one.", "The values with spin–orbit coupling rest on a further run, with no atom moved. All the others leave it out. In our tests on six compounds, our DFT code and VASP differed by 0.01 eV per atom on average in the coupling's effect on the formation energy.", "The hull is built from a list of measured and predicted phases of these elements, in the same method. Most of those were relaxed by a learned potential and then loosely by DFT, which in a few left the potential's cell as it was.", "In our tests the cohesive energies of 22 transition metals missed by 0.4 eV per atom on average, and a compound carries its elements' errors in proportion.", "Without spin–orbit coupling, which lowers free atoms of Tl, Pb, Bi and Po, the cohesive energy is too high.", "The states at the Fermi level are averaged over about 0.1 eV.", "A label such as Y1 counts that element's sites, in the structure's order.", "The formation energy is relative to hcp Y (ferromagnetic in r²SCAN+rVV10, unlike the real metal; the moments lower that metal by about 40 meV per Y atom), rhombohedral Bi and trigonal Se."], "values": {"formation_energy_eV_per_atom": -1.422, "energy_above_hull_meV_per_atom": 19, "cohesive_energy_eV_per_atom": 4.89, "band_gap_eV": 0.0, "states_at_fermi_level_per_eV_per_atom": 0.33, "unenhanced_sommerfeld_coefficient_mJ_per_K2_per_mol_of_atoms": 0.77, "density_g_per_cm3": 7.38, "volume_Å3_per_atom": 28.65, "magnetic_order": "none", "formation_energy_with_spin_orbit_eV_per_atom": -1.406, "band_gap_with_spin_orbit_eV": 0.0, "states_at_fermi_level_with_spin_orbit_per_eV_per_atom": 0.33, "dimensions_of_bonding": 3, "is_polar": false, "nearest_neighbours_Å": {"Y–Se": 2.97, "Y–Bi": 3.07}, "neighbours": {"Y1": "2 Se at 3.07 Å and 4 Bi at 3.09 Å", "Y2": "2 Se at 2.97 Å and 4 Bi (2 at 3.07 and 2 at 3.11 Å)", "Bi": "6 Y (2 at 3.07, 2 at 3.09 and 2 at 3.11 Å) [octahedron]", "Se": "6 Y (4 at 2.97 and 2 at 3.07 Å) [SeY₆ octahedron, angles 87 to 93°]"}, "lowest_mixture_of_other_formulas": [{"formula": "YBi", "space_group": "Fm-3m", "share_of_atoms": 0.667, "formation_energy_eV_per_atom": -1.141, "structure_is_from": "the Materials Project"}, {"formula": "YSe", "space_group": "Fm-3m", "share_of_atoms": 0.333, "formation_energy_eV_per_atom": -2.041, "structure_is_from": "the Materials Project"}], "energy_above_that_mixture_meV_per_atom": 19}, "structure": {"cell": {"a": 4.322, "b": 6.14, "c": 12.958}, "sites": [["Y", "2a", 0, 0, 0], ["Y", "4i", 0, 0, 0.3431], ["Bi", "4j", 0.5, 0, 0.17], ["Se", "2d", 0.5, 0, 0.5]], "relaxed_in": "r²SCAN+rVV10", "before_relaxation": {"source": "a guess, made by putting other elements into a known structure and scaling its cell", "space_group": "Immm", "cell": {"a": 4.331, "b": 6.138, "c": 12.958}, "sites": [["Y", "2a", 0, 0, 0], ["Y", "4i", 0, 0, 0.3391], ["Bi", "4j", 0.5, 0, 0.1687], ["Se", "2d", 0.5, 0, 0.5]]}}, "notes_on_the_results": {"notes": ["Another structure of this formula, one from OQMD in space group P-3m1, is level with the crystal, and has nearly the same volume.", "No lower state came from starting with parallel spins."], "on_the_method": {"known_error": "On compounds with a large volume per atom in our tests, it missed measured formation enthalpies by 0.06 eV per atom and volumes by 1.7% on average. Its competing phases and elements may have used any of our builds. Put on one zero, their energies agreed within 0.13 meV per atom in nine of ten, but about one magnetic run in fifty ended in another state."}}, "run_times": {"relaxation_and_ground_state": ["The learned potential PET-MAD, first guess at the structure, which DFT may not use (6 atoms): 9 s on 4 vCPUs (AMD EPYC).", "Our DFT code, r²SCAN+rVV10 single point, 5 runs (6 atoms): from 5 s (192 k-points, light settings) to 54 s (540 k-points) on 4 vCPUs, summing to 1.9 min.", "Our DFT code, r²SCAN+rVV10 relaxation (6 atoms, 240 k-points, 4 steps): 7 s on 16 vCPUs (AMD EPYC).", "Our DFT code, r²SCAN+rVV10 single point with band energies (6 atoms, 243 k-points, bands at 220 k-points): 6 s on 16 vCPUs (AMD EPYC).", "Our DFT code, r²SCAN+rVV10 single point with density of states (6 atoms, 135 k-points, 1,080-point k-mesh for the density of states): 8 s on 16 vCPUs (Intel Xeon).", "Our DFT code, r²SCAN+rVV10+SOC single point with density of states (6 atoms, 135 k-points, 1,080-point k-mesh for the density of states): 18 s on 16 vCPUs (Intel Xeon).", "Together these used 19 vCPU-minutes."]}}